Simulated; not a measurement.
{"formula": "Na2Ti2As2O", "space_group": "I4/mmm", "property": "relaxed structure and ground state", "method": {"name": "revPBE", "program": "dft", "in_general": "The crystal is relaxed with density functional theory in a plane-wave PAW code, using revPBE, a GGA functional, with spin. DFT starts from a learned potential's guess (PET-MAD or PET-OMat) where that lies near the starting structure, and from the starting structure too where the guess goes far. A few collinear magnetic orders are tried wherever a moment survives, and the relaxation keeps the starting symmetry unless such an order lowers it. All this is at 0 K, for perfectly ordered crystals, without zero-point energy, spin–orbit coupling, a Hubbard U or long-range dispersion forces.", "caveats": ["The ground state's runs didn't search the filling of the open d or f shell, so a state of lower energy, perhaps with a gap, may have been missed."]}, "caution": "Some of these results are doubtful; see the notes after them.", "values": {"volume_Å3_per_atom": 18.77, "density_g_per_cm3": 3.89, "formation_energy_eV_per_atom": -1.184, "band_gap_eV": 0.09, "least_direct_gap_eV": 0.18, "magnetic_order": "antiferromagnetic", "net_spin_moment_μB_per_formula_unit": 0.0, "largest_atomic_spin_moment_μB": 0.35}, "structure": {"cell": {"a": 4.105, "c": 15.592}, "sites": [["Na", "4e", 0, 0, 0.1813], ["Ti", "4c", 0, 0.5, 0], ["As", "4e", 0, 0, 0.3834], ["O", "2a", 0, 0, 0]], "relaxed_in": "revPBE", "starting_structure": "a calculated one from the Materials Project", "before_relaxation": {"space_group": "I4/mmm", "cell": {"a": 4.07, "c": 15.477}, "sites": [["Na", "4e", 0, 0, 0.182], ["Ti", "4c", 0, 0.5, 0], ["As", "4e", 0, 0, 0.3825], ["O", "2a", 0, 0, 0]]}}, "notes_on_the_results": {"notes": ["Relaxed Na₂Ti₂As₂O: space group I4/mmm, 7 atoms in the primitive cell, 18.77 Å³ per atom, 3.89 g/cm³", "Neighbours: Na has 1 O at 2.83 Å and 5 As (4 at 3.07 and 1 at 3.15 Å) [NaOAs₅ octahedron, angles 71 to 109°]. Ti has 2 O at 2.05 Å (180° apart), 4 As at 2.74 Å and 4 Ti at 2.90 Å [TiO₂As₄ octahedron, angles 83 to 97°]. As has 4 Ti at 2.74 Å and 5 Na (4 at 3.07 and 1 at 3.15 Å). O has 4 Ti at 2.05 Å and 2 Na at 2.83 Å. The shortest Na–Ti distance is 3.49 Å and Na–Na 3.61 Å.", "Formation energy: −1.184 eV per atom, from bcc Na (space group Im-3m), hcp Ti (space group P6_3/mmc), grey As (space group R-3m) and O₂ molecules.", "Magnetism: antiferromagnetic, with no net moment. Spins are opposed in half of the Ti–Ti pairs at 2.90 Å and in half at 4.11 Å. The pairs that O bridges at over 140° are Ti–O–Ti at 4.11 Å (180°), all opposed. The moments within atomic spheres, whose radii are about 0.4 of each atom's shortest bond and so grow with it, are Ti ±0.35; As ±0.03 and 0.00 μB.", "This is the lowest state found from nine collinear starts. On the structure relaxed from parallel spins, rougher runs with fewer k-points give the states these energies in meV per Ti, by the share of Ti–Ti pairs that are opposed: this order (half at 2.90 Å, half at 4.10 Å and half at 7.82 Å), −10.0; parallel, 0; none at 2.90 Å, none at 4.10 Å and all at 7.82 Å, +0.8; no moments, +3.0. With each relaxed and with the full k-points, this state lies 13.0 meV per Ti below parallel spins.", "This order shifts atoms by up to 0.01 Å, which is averaged out in the structure above.", "Band gap (revPBE): 0.09 eV, indirect. The least direct gap is 0.18 eV. That is in the zone of the magnetic cell, which is 4 times as large as the crystal's primitive cell and folds its bands."]}, "run_times": {"this_calculation": ["The learned potential PET-MAD, first guess at the structure, which DFT may not use (7 atoms): 23 s on 4 vCPUs (AMD EPYC).", "revPBE single point, 12 runs: from 6 s (7 atoms, 243 k-points, spin-polarised, light settings) to 20 s (14 atoms, 144 k-points, spin-polarised, light settings) on 4 vCPUs, summing to 2.1 min.", "revPBE single point, 5 runs (spin-polarised): from 8 s (28 atoms, 72 k-points, light settings) to 22 s (28 atoms, 200 k-points) on 16 vCPUs, summing to 75 s.", "revPBE relaxation (7 atoms, 400 k-points, spin-polarised, 6 steps): 44 s on 4 vCPUs (Intel Xeon).", "revPBE relaxation (28 atoms, 100 k-points, spin-polarised, 5 steps): 25 s on 16 vCPUs (AMD EPYC).", "revPBE single point with band energies, 3 runs (28 atoms, 200 k-points, spin-polarised): from 30 s (bands at 40 k-points) to 66 s (bands at 108 k-points) on 16 vCPUs (AMD EPYC), summing to 2.2 min.", "Together these used 75 vCPU-minutes."]}}